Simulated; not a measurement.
{"formula": "K2(OH)Br", "space_group": "P2_1/m", "property": "electric field gradients and quadrupole couplings", "method": {"name": "r²SCAN", "program": "dft", "known_error": "In our tests on 74 crystals, 83 quadrupole couplings of various elements lay typically 10% from the measured ones, and within 25% four times in five, though small ones can be far off."}, "notes": ["The gradients are for atoms at rest. Vzz is the tensor's principal value of largest size. A coupling is the size of eQVzz/h, for the isotope's tabulated quadrupole moment Q (Stone, IAEA, INDC(NDS)-0833, 2021). A site's number counts its element's sites in the structure's order.", "Our tests had no ²H. Where water or a CH₃, NH₃ or NH₄ group turns, a measured coupling is an average, and can be far smaller.", "The remaining notes are on the crystal's structure and ground state.", "The gap in r²SCAN is typically 20 to 30% too narrow, by our tests."], "caution": "Some of these results are doubtful; see the notes after them.", "structure": {"cell": {"a": 6.71, "b": 4.248, "c": 8.47, "beta": 108.15}, "sites": [["K", "2e", 0.205, 0.25, 0.3818], ["K", "2e", 0.2098, 0.25, 0.966], ["O", "2e", 0.8135, 0.25, 0.8281], ["H", "2e", 0.6622, 0.25, 0.7887], ["Br", "2e", 0.6784, 0.25, 0.3]], "relaxed_in": "r²SCAN", "starting_structure": "a calculated one from the Materials Project"}, "values": {"sites": {"K1": {"Vzz_1e21_V_per_m2": 2.32, "asymmetry": 0.56, "isotope": "39K", "quadrupole_coupling_size_MHz": 3.38, "highest_NQR_line_MHz": 1.78}, "K2": {"Vzz_1e21_V_per_m2": -0.46, "asymmetry": 0.8, "isotope": "39K", "quadrupole_coupling_size_MHz": 0.667, "highest_NQR_line_MHz": 0.368}, "O": {"Vzz_1e21_V_per_m2": 14.2, "asymmetry": 0.04, "isotope": "17O", "quadrupole_coupling_size_MHz": 8.78, "highest_NQR_line_MHz": 2.63}, "H": {"Vzz_1e21_V_per_m2": 4.58, "asymmetry": 0.0, "isotope": "2H", "quadrupole_coupling_size_MHz": 0.316, "highest_NQR_line_MHz": 0.237}, "Br": {"Vzz_1e21_V_per_m2": -2.84, "asymmetry": 0.03, "Vzz_axis": "along b", "isotope": "79Br", "quadrupole_coupling_size_MHz": 21.2, "highest_NQR_line_MHz": 10.6}}}, "ground_state": {"method": "r²SCAN", "program": "dft", "energy_above_hull_meV_per_atom": 3, "magnetic_order": "none"}, "notes_on_the_results": {"notes": ["By Löwdin's projections, Br's p orbital along the axis of Vzz holds 1.93 electrons, and the two across it 1.92 each on average. These counts move charge from anions to cations, so they compare only between sites with like neighbours, and to about 0.03 electron. In our tests an imbalance of under 0.2 electron followed the gradient poorly.", "Where the asymmetry is near 1, Vzz's sign and axis say little."]}, "run_times": {"this_property": ["r²SCAN single point with electric field gradients (10 atoms, 180 k-points): 10 s on 4 vCPUs (AMD EPYC).", "r²SCAN single point (10 atoms, 180 k-points): 14 s on 4 vCPUs (AMD EPYC).", "Together these used 96 vCPU-seconds."]}}